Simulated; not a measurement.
{"formula": "Ta6WFe", "space_group": "I4/mmm", "property": "magnetic ground state among collinear orders", "method": {"name": "r²SCAN", "program": "dft", "known_error": "On metals of V to Ni other than oxides and halides in our tests, it told rightly whether a magnet has a net moment or is an antiferromagnet in 82 of 96, made strong magnets' net moments 14% too large on average, and gave moments to 13 of 22 that have no magnetic order. Its competing phases and elements may have used any of our builds. Put on one zero, their energies agreed within 0.13 meV per atom in nine of ten, but about one magnetic run in fifty ended in another state."}, "notes": ["The moments are spins alone, and a site's is that within a sphere whose radius is about 0.4 of its atom's shortest bond.", "A label such as Ta1 counts that element's sites, in the structure's order.", "The values with spin–orbit coupling rest on a further run, with no atom moved and the spins started along c. All the others leave it out.", "r²SCAN puts the magnetic metals Cr, Fe and Co too low in energy beside many of their compounds, so one that has been made can seem unstable, most of all where that element is among its competing phases.", "Plain r²SCAN's moments in the antiferromagnetic metals that we tested were about right where the measured ones are large, but 1 to 2 μB too high where those are about 2 μB or less. Plain r²SCAN also gives moments, small or large, to many metals that have no magnetic order."], "caution": "Some of these results are doubtful; see the notes after them.", "structure": {"cell": {"a": 4.521, "c": 13.215}, "sites": [["Ta", "4e", 0, 0, 0.2487], ["Ta", "8g", 0, 0.5, 0.1182], ["W", "2a", 0, 0, 0], ["Fe", "2b", 0, 0, 0.5]], "relaxed_in": "r²SCAN", "starting_structure": "a guess, made by putting other elements into a known structure and scaling its cell"}, "values": {"magnetic_order": "antiferromagnetic", "kind_of_order_is_decided_in_this_method": false, "net_moment_μB_per_formula_unit": 0.0, "site_moments_μB": {"Ta1": [0.03, -0.03], "Fe": [1.77, -1.77]}, "with_spin_orbit": {"sizes_of_spin_moments_μB": {"Fe": 1.79}}, "without_it_on_the_same_k_points": {"sizes_of_spin_moments_μB": {"Fe": 1.78}}, "list_of_orders": [{"order": "the ground state's order (spins opposed in all of the Fe–Fe pairs at 4.52 Å and half at 7.34 Å)", "energy_meV_per_magnetic_atom": -5.8}, {"order": "parallel spins", "energy_meV_per_magnetic_atom": 0}, {"order": "spins opposed in none of the Fe–Fe pairs at 4.52 Å and all at 7.34 Å", "energy_meV_per_magnetic_atom": 6.3}, {"order": "spins opposed in 3/4 of the Fe–Fe pairs at 4.52 Å and half at 7.34 Å", "energy_meV_per_magnetic_atom": 17.2}]}, "ground_state": {"method": "r²SCAN", "program": "dft", "energy_above_hull_meV_per_atom": 44}, "notes_on_the_results": {"notes": ["By their coarse meshes of k-points, the list's energies can be several meV off.", "The magnetic order is undecided, since the lowest states are too close to rank with confidence. One of them has a net moment of 0.8 μB per formula unit, and the values are for another. Spins are opposed in all of the Fe–Fe pairs at 4.52 Å and in none at 6.39 Å. The spins form alternating (110) layers, 3.2 Å apart.", "This is the lowest state found from ten collinear starts. The list's distances and energies, per Fe, are from rougher runs with fewer k-points, on the structure relaxed from parallel spins. With the two compared states relaxed and with the full k-points, this state lies 3.0 meV per Fe below parallel spins. The list leaves out further states, from +40 up."]}}